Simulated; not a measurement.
{"step": "cyclo[C(CC)CHCH(O)CHCHCH]* + O* → cyclo[C(CC)CCH(O)CHCHCH]* + OH*", "face": "Mo(111)", "about": "Part of a network of reactions for the thermal atomic layer deposition of Mo on itself. The slab was cut from the crystal at rev-vdW-DF2's lattice (a = 3.149 Å), and is 9.7 Å thick, with its lowest 50% of atoms held. In rev-vdW-DF2 its surface energy is 8% above that of the lowest face that was tried, (110). In rev-vdW-DF2's tests of this slab with Cl, CO and an adatom, a finer k-mesh than the energies' moved an energy of adsorption by up to 0.03 eV (1.5%), a wider cell (where the site was the same) by 0.010 eV (0.6%), and more held layers by 0.06 eV (3.7%), where the percentages are of those energies' mean size.", "method": "Plane-wave PAW DFT in our DFT code. rev-vdW-DF2 made the structures and vibrations, from starts that learned potentials proposed, and r²SCAN+rVV10, optB88-vdW and RPBE are single points on those structures. optB88-vdW is close kin to rev-vdW-DF2, so their agreement shows little, and RPBE has no dispersion, so it binds large fragments too weakly. A star marks what is adsorbed. Each fragment is alone in its cell on a clean face, where a film that grows is crowded and rough. Energies are electronic, with no zero-point energy unless they say so. The slab is Mo108, with its lowest 54 atoms held, in a cell of 1.55 nm² by 27.5 Å, with a dipole correction. Its k-mesh is 2×2 shifted for structures and 2×2 shifted for energies, which are extrapolated from a Gaussian smearing of 0.2 eV. Each energy had a search for lower electronic states. rev-vdW-DF2's also tested for a magnet, and the other methods have spin only where it found one. Wavenumbers are with the slab held still, so by the reduced mass the stretch of a bond to one of its atoms is too low, by up to about half where that atom is much the lighter. Reactants and products are each at their lowest found, and apart, from runs that aren't among those timed here. Atoms count as bonded within 1.22 times the sum of their covalent radii plus 0.1 Å, and hollows of different stacking aren't told apart.", "search": "The learned potential PET-MAD began 18 scans and 40 guesses with the bonds half made, and refined the lowest, which it also tried at 24 other places. Another learned potential climbed from 32 copies of the lowest tops. DFT tried 1 of the lowest paths, and a lower one may exist. Moves between sites and conformers are taken to be faster than the step. One calculator jumped between all these structures, which is the likely cause of any warning on its trajectory's energy.", "known_errors": ["Against 15 barriers of small molecules on Ru, Rh, Ir and NiAl, derived from measurements (three are those of functionals that match molecular beams, one of them RPBE), the mean absolute error was 0.41 eV (46% of the mean size) in rev-vdW-DF2, 0.50 (55%) in r²SCAN+rVV10, 0.35 (39%) in optB88-vdW and 0.16 (18%) in RPBE. On average rev-vdW-DF2 put the 7 from the gas 0.56 eV (77%) too low, the 5 splittings on the surface 0.29 eV (31%) too low and the 3 recombinations 0.28 eV (22%) too high. In rev-vdW-DF2, 29 differences between them of over 0.2 eV (0.87 on average) were 58% off, and 86% had the right sign. So rev-vdW-DF2 missed our pass mark (0.2 eV and 25%, with differences under 50% off and 85% right in sign). RPBE met it. Trends between faces are barely tested. No measured case had a halogen, a precursor or a large ligand, or was on Mo or a silicide.", "A random 162 steps were searched again on PET-MAD alone, about three times as hard and from another seed. In rev-vdW-DF2 its top was over 0.1 eV lower (about 14% of a typical barrier) in 24, and that much higher in 11. Only 10 of the lower ones were converged saddles that lead to the products, and those were at most 0.5 eV lower.", "As a test of the program alone, VASP made r²SCAN+rVV10 single points on the same structures for 1099 steps of smaller fragments without spin. Its barriers differed from our DFT code's by a mean 0.004 eV (0.6% of their mean size), and by at most 0.03."], "outcome": "The top is a saddle that was converged on DFT's forces, with a negative curvature along its mode. DFT relaxations from its two sides gave the structures before and after it. Those could stop at 0.05 eV/Å, so either may be a shelf and no true minimum.", "top_above_the_reactants_eV": {"rev-vdW-DF2": 1.53, "r²SCAN+rVV10": 1.68, "optB88-vdW": 1.54, "RPBE": 1.27, "range": "0.41 eV, 27% of their mean size (0.15 eV without RPBE)"}, "reaction_energy_eV": {"rev-vdW-DF2": 0.28, "r²SCAN+rVV10": 0.26, "optB88-vdW": 0.27, "RPBE": 0.03, "range": "0.25 eV, 119% of their mean size (0.02 eV without RPBE)", "signs": "too near zero to tell"}, "rates": {"about": "By transition-state theory, at kT/h over the highest in free energy of the top and the two sides, with no tunnelling, diffusion or count of equivalent paths. Where two fragments meet, a constant is per site, and is to be multiplied by both coverages. The adsorbate's atoms vibrate harmonically on a rigid slab, with imaginary modes and those under 50 cm⁻¹ raised to that, which understates the entropy of what is loosely bound.", "°C": [200, 300, 400], "forward": {"rev-vdW-DF2_zero_point_change_to_the_top_eV": -0.11, "rev-vdW-DF2_prefactor_over_the_top_at_300_°C_per_s": "8.1e+12", "log10_rate_constant_per_s": {"rev-vdW-DF2": [-2.2, 0.4, 2.3], "r²SCAN+rVV10": [-3.8, -0.9, 1.2], "optB88-vdW": [-2.4, 0.3, 2.2], "RPBE": [0.5, 2.7, 4.3], "range": [4.3, 3.6, 3.1], "range_without_RPBE": [1.6, 1.3, 1.1]}}, "backward": {"rev-vdW-DF2_zero_point_change_to_the_top_eV": -0.14, "rev-vdW-DF2_prefactor_over_the_top_at_300_°C_per_s": "4.0e+12", "log10_rate_constant_per_s": {"rev-vdW-DF2": [0.7, 2.8, 4.3], "r²SCAN+rVV10": [-1.0, 1.4, 3.0], "optB88-vdW": [0.6, 2.7, 4.2], "RPBE": [0.9, 2.9, 4.4], "range": [1.9, 1.5, 1.4], "range_without_RPBE": [1.7, 1.4, 1.3]}}}, "in_rev-vdW-DF2": {"apart": {"cyclo[C(CC)CHCH(O)CHCHCH]*": "C to 4 Mo; C to 3 Mo; C to 1 Mo (×4); O to 1 Mo; C to 2 Mo", "O*": "O to 4 Mo", "cyclo[C(CC)CCH(O)CHCHCH]*": "C to 4 Mo (×2); C to 1 Mo (×4); C to 2 Mo; O to 1 Mo", "OH*": "O to 2 Mo"}, "along_the_path": {"before": {"eV_against_the_top_on_the_structures_mesh": -1.53, "parting_C13–H14_Å": 1.11, "forming_H14–O15_Å": 2.93, "bonded": "C to 4 Mo (×2); C to 1 Mo (×4); O to 1 Mo; C to 2 Mo; O to 2 Mo"}, "top": {"eV_against_the_top_on_the_structures_mesh": 0.0, "parting_C13–H14_Å": 1.4, "forming_H14–O15_Å": 1.24, "bonded": "C to 4 Mo; C to 3 Mo; C to 1 Mo (×4); O to 1 Mo (×2); C to 2 Mo"}, "after": {"eV_against_the_top_on_the_structures_mesh": -1.41, "parting_C13–H14_Å": 3.48, "forming_H14–O15_Å": 0.98, "bonded": "C to 4 Mo (×2); C to 1 Mo (×4); O to 1 Mo; C to 3 Mo; O to 2 Mo"}}, "at_the_top": {"bonds_to_the_slab_Å": {"C1–Mo(s)": [2.07, 2.18, 2.21, 2.26], "C2–Mo(s)": [2.23, 2.48, 2.51], "C3–Mo(s)": [2.19], "C4–Mo(s)": [2.33], "C6–Mo(s)": [2.41], "C8–Mo(s)": [2.49], "O12–Mo(s)": [1.92], "C13–Mo(s)": [2.28, 2.29], "O15–Mo(s)": [1.81]}, "own_bonds_Å": {"C1–C2": 1.42, "C2–C3": 1.48, "C3–C4": 1.44, "C4–C6": 1.42, "C6–C8": 1.41, "C8–C10": 1.52, "C10–O12": 1.42, "C3–C13": 1.46, "C10–C13": 1.53, "C13–H14": 1.4, "H14–O15": 1.24}, "bader_charge_e": -3.23, "bader_charges_e": {"C1": -0.89, "C2": -0.47, "C3": -0.1, "C4": -0.13, "C6": -0.1, "C8": -0.14, "C10": 0.55, "O12": -1.06, "C13": -0.5, "O15": -0.94}, "work_function_eV": {"clean": 4.27, "with_it": 4.4}, "d_band_centre_of_the_bonded_atoms_when_clean_eV": -0.16, "largest_move_of_a_slab_atom_Å": 0.24, "wavenumbers_cm-1": "1381i 123 149 168 197 222 268 285 310 365 413 422 447 468 500 524 559 625 642 668 724 745 781 813 885 907 945 967 996 1000 1031 1089 1118 1189 1226 1262 1271 1306 1310 1393 1431 2841 3001 3067 3088", "structure_Å": "C1 0.00 0.00 0.41; C2 1.34 0.04 0.88; C3 1.87 1.11 1.74; C4 3.20 0.95 2.27; H5 3.60 -0.04 2.46; C6 4.01 2.11 2.39; H7 5.08 1.99 2.59; C8 3.49 3.39 2.13; H9 4.15 4.26 2.17; C10 2.00 3.60 2.33; H11 1.74 3.54 3.41; O12 1.51 4.85 1.88; C13 1.39 2.47 1.50; H14 0.02 2.46 1.77; O15 -1.18 2.24 1.98; Mo(s) 0.88 0.57 -1.50; Mo(s) -1.50 -0.86 -0.72; Mo(s) -1.37 1.78 0.24; Mo(s) 0.90 -1.99 0.08; Mo(s) 3.15 -0.79 -0.64; Mo(s) 3.14 1.92 0.15; Mo(s) 0.97 5.58 0.18; Mo(s) 0.86 3.11 -0.64"}}, "notes": ["Whatever has over nine atoms other than H is in a wider cell than the rest. Each energy is taken against its own cell's clean slab."], "run_times": ["a search for a fragment's poses with the learned potential PET-MAD (122 atoms): 1,057 s on 16 vCPUs (AMD EPYC).", "a search for a step's saddles with the learned potential PET-MAD (123 atoms): 2,424 s on 16 vCPUs (AMD EPYC).", "rev-vdW-DF2 search for a saddle and its ends in our DFT code, with the learned potential PET-MAD choosing the steps (123 atoms): 1,271 s on 16 vCPUs (AMD EPYC).", "rev-vdW-DF2 relaxation of a slab in our DFT code (108 atoms): 110 s on 16 vCPUs (AMD EPYC).", "rev-vdW-DF2 single point on a slab in our DFT code, with a search for lower electronic states, 3 runs (108 to 123 atoms): 54 to 2,404 s each on 16 vCPUs (AMD EPYC, Intel Xeon).", "r²SCAN+rVV10 single point on a slab in our DFT code, with a search for lower electronic states, 2 runs (108 to 123 atoms): 330 to 582 s each on 16 vCPUs (Intel Xeon).", "optB88-vdW single point on a slab in our DFT code, with a search for lower electronic states, 2 runs (108 to 123 atoms): 64 to 111 s each on 16 vCPUs (AMD EPYC).", "RPBE single point on a slab in our DFT code, with a search for lower electronic states, 2 runs (108 to 123 atoms): 70 to 280 s each on 16 vCPUs (AMD EPYC, Intel Xeon).", "searches for saddles and their ends with a learned potential, and not DFT (123 atoms): 29 s on one shared H100.", "rev-vdW-DF2 force constants of an adsorbate by finite differences in our DFT code, 3 runs (123 atoms): 1,147 to 2,183 s each on 16 vCPUs (AMD EPYC, Intel Xeon)."]}